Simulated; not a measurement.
{"formula": "NbPdAs2", "space_group": "Pnma", "property": "orbital make-up of the electronic states", "method": {"name": "r²SCAN, with Löwdin's projections of the states", "program": "our DFT code", "known_error": "In our tests on 61 crystals, our DFT code and VASP agreed within 0.05 eV on a centre and 1 point on a share nine times in ten, but another choice of orbitals often changes a share by 10 to 60% of itself, and typically moves a centre by 0.1 eV, or by 0.3 for an early metal's d and 0.7 for a metal's p."}, "notes": ["Our DFT code projects the states on free atoms' orbitals, made orthogonal by Löwdin's method, and our own script averages over energy, so counts and shares are approximate.", "A shell's centre is the mean energy of the middle 80% of its filled states, over all its element's atoms, and its marks are the means around their 10% and 90% points. Its count includes its share of the bonds, so a formally empty shell has one too.", "Energies are from the Fermi level, and states are counted down to −12 eV, or −17 for Nb 4d, As 4s and As 4p. A shell may have gaps between its marks, so its centre is a mean and needn't be a level. Weight in a distant band can pull a mark far out, and the centre too.", "Densities of states are of both spins, and are converged to about 5%, except beside narrow peaks and in dips. Those at the Fermi level are averaged over about 0.1 eV, so beside a steep edge they take in its tail.", "The rest of the states lies in shells that aren't named, such as most elements' outer s, or in no orbital, as between the atoms. Most metals' empty p shells aren't projected on, so their neighbours' counts and shares take in part of that weight."], "structure": {"cell": {"a": 5.855, "b": 3.55, "c": 12.906}, "sites": [["Nb", "4c", 0.0134, 0.25, 0.1699], ["Pd", "4c", 0.0261, 0.25, 0.4086], ["As", "4c", 0.1607, 0.25, 0.7014], ["As", "4c", 0.1749, 0.25, 0.9638]], "relaxed_in": "r²SCAN", "starting_structure": "a calculated one from the Alexandria database"}, "values": {"filled_shells": {"Nb 4d": {"electrons_per_atom": 4.4, "centre_eV": -3.16, "lower_mark_eV": null, "upper_mark_eV": -0.8}, "Pd 4d": {"electrons_per_atom": 9.1, "centre_eV": -3.78, "lower_mark_eV": -5.7, "upper_mark_eV": -1.9}, "As 4s": {"electrons_per_atom": 1.6, "centre_eV": -11.96, "lower_mark_eV": -13.3, "upper_mark_eV": -7.3}, "As 4p": {"electrons_per_atom": 3.5, "centre_eV": -4.27, "lower_mark_eV": -6.6, "upper_mark_eV": -1.5}}, "states_at_the_fermi_level_per_eV_per_atom": 0.28, "mean_states_per_eV_per_atom_in_ranges_from_the_fermi_level": {"−1.5 to 0 eV": 0.39, "−0.3 to 0 eV": 0.31, "0 to 0.3 eV": 0.31, "0 to 1.5 eV": 0.54}, "shares_at_the_fermi_level_percent": {"Nb 4d": 45, "As 4p": 30, "Pd 4d": 16, "As 4s": 4, "the rest": 5}, "states_at_the_fermi_level_per_eV_per_atom_of_its_element": {"Nb 4d": 0.5, "Pd 4d": 0.18, "As 4s": 0.022, "As 4p": 0.17}}, "ground_state": {"method": "r²SCAN", "program": "our DFT code", "energy_above_hull_meV_per_atom": 0, "magnetic_order": "none"}, "notes_on_the_results": {"notes": ["Part of Nb 4d lies far down, among the s bands, which pull its lower mark down to −8.2 eV, so that isn't given as a value.", "Within 1.5 eV of the Fermi level the density of states, per eV and atom and averaged over about 0.1 eV, is highest (0.94) at +1.25 eV. Within 1.5 eV of the Fermi level it is lowest (0.26) at −0.55 eV."]}, "run_times": {"this_property": ["Our DFT code, r²SCAN single point with density of states (16 atoms, 180 k-points, 1,045-point k-mesh for the density of states): 41 s on 16 vCPUs (AMD EPYC)."]}}